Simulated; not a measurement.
{"formula": "Na2Ba6Ru2V2O17", "space_group": "P6_3/mmc", "property": "magnetic ground state among collinear orders", "method": {"name": "r²SCAN", "program": "dft", "known_error": "On insulators without a U in our tests, it told rightly whether a magnet has a net moment or is an antiferromagnet in 124 of 135, missed measured ordered moments by 0.4 μB on average, and gave an order to 9 of 22 that really have none. Its competing phases and elements may have used any of our builds. Put on one zero, their energies agreed within 0.13 meV per atom in nine of ten, but about one magnetic run in fifty ended in another state."}, "notes": ["The moments are spins alone, and a site's is that within a sphere whose radius is about 0.4 of its atom's shortest bond. That holds only a third to three quarters of a 4d or 5d ion's spin.", "A label such as O4 counts that element's sites, in the structure's order."], "caution": "Some of these results are doubtful; see the notes after them.", "structure": {"cell": {"a": 5.848, "c": 29.7}, "sites": [["Na", "4e", 0, 0, 0.1244], ["Ba", "2a", 0, 0, 0], ["Ba", "2b", 0, 0, 0.25], ["Ba", "4f", "1/3", "2/3", 0.0929], ["Ba", "4f", "1/3", "2/3", 0.6793], ["Ru", "4f", "1/3", "2/3", 0.2047], ["V", "4f", "1/3", "2/3", 0.5524], ["O", "4f", "1/3", "2/3", 0.0046], ["O", "6h", 0.4874, 0.9748, 0.25], ["O", "12k", 0.1753, 0.3506, 0.5731], ["O", "12k", 0.1776, 0.3552, 0.1704]], "relaxed_in": "r²SCAN", "starting_structure": "a calculated one from the Materials Project"}, "values": {"magnetic_order": "antiferromagnetic", "kind_of_order_is_decided_in_this_method": true, "net_moment_μB_per_formula_unit": 0.0, "site_moments_μB": {"Ru": [1.39, -1.39], "O4": [0.2, -0.2]}, "list_of_orders_from_another_structure_or_filling": [{"order": "spins opposed in all of the Ru–Ru pairs at 2.47 Å, 2/3 at 5.86 Å and 2/3 at 12.68 Å", "energy_meV_per_magnetic_atom": -95}, {"order": "the ground state's order (spins opposed in all of the Ru–Ru pairs at 2.47 Å, 2/3 at 5.86 Å and 1/3 at 12.68 Å)", "energy_meV_per_magnetic_atom": -95}, {"order": "spins opposed in all of the Ru–Ru pairs at 2.47 Å, none at 5.86 Å and all at 12.68 Å", "energy_meV_per_magnetic_atom": -87}, {"order": "spins opposed in all of the Ru–Ru pairs at 2.47 Å, none at 5.86 Å and none at 12.68 Å", "energy_meV_per_magnetic_atom": -87}, {"order": "parallel spins (1.0 μB on Ru)", "energy_meV_per_magnetic_atom": 0}]}, "ground_state": {"method": "r²SCAN", "program": "dft", "energy_above_hull_meV_per_atom": 0}, "notes_on_the_results": {"notes": ["By their coarse meshes of k-points, the list's energies can be several meV off.", "The runs in the list of orders had another structure, spin state or filling of the orbitals than the ground state, so their energies don't measure the coupling of its spins.", "Spins are opposed in all of the Ru–Ru pairs at 2.69 Å.", "This is the lowest state found from ten collinear starts. The list's distances and energies, per Ru, are from rougher runs with fewer k-points, on the structure to which parallel spins first relaxed. With the two compared states relaxed and with the full k-points, this state lies 50 meV per Ru below parallel spins. The list leaves out further states, from −43 up.", "Parallel spins gain 125 meV per Ru in another structure, to which an opposed order led, and the comparison allows for that.", "Without a U, the gap in r²SCAN of a compound with moments on an open d shell can be several times too narrow.", "The ground state leaves out spin–orbit coupling, which is strong on Ru, and can change or remove the moments, and with them the order and any gap."]}}